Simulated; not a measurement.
{"formula": "Ca2Al(SO4)2ClF2·4H2O", "space_group": "I4/m", "property": "spin–orbit splittings at the band edges", "method": {"name": "r²SCAN with spin–orbit coupling", "program": "dft", "known_error": "In our tests on 11 semiconductors with no atom heavier than tellurium, r²SCAN's split-off energies were typically 5% under the measured ones (in Carrier and Wei, arXiv:cond-mat/0403409), while its gaps are usually too narrow, and its spin splittings have had only one test against measurement (Sakano et al., arXiv:1205.3005)."}, "notes": ["The bands, and so the gap, were made self-consistent with spin–orbit coupling, with no atom moved.", "The crystal has an inversion, which with time reversal keeps every level twofold, so no band's spins are split.", "Coordinates of k are in the reciprocal axes of the conventional cell.", "The remaining notes are on the crystal's structure and ground state.", "The gap in r²SCAN is typically 20 to 30% too narrow, by our tests."], "values": {"r²SCAN_gap_without_the_coupling_eV": 6.32, "r²SCAN_gap_with_the_coupling_eV": 6.28, "valence_top_at": "zone-boundary point k = (0, 0, 1)", "conduction_bottom_at": "Γ", "valence_spin_splitting_meV": 0, "valence_spin_splitting_coefficient_α_eV_Å": 0, "conduction_spin_splitting_meV": 0, "conduction_spin_splitting_coefficient_α_eV_Å": 0}, "structure": {"cell": {"a": 6.842, "c": 13.266}, "sites": [["Ca", "4e", 0, 0, 0.2997], ["Al", "2a", 0, 0, 0], ["H", "16i", 0.1062, 0.3371, 0.0601], ["S", "4d", 0, 0.5, 0.25], ["Cl", "2b", 0, 0, 0.5], ["O", "8h", 0.0502, 0.2759, 0], ["O", "16i", 0.067, 0.6631, 0.3148], ["F", "4e", 0, 0, 0.1323]], "relaxed_in": "r²SCAN", "starting_structure": "a measured one from the Crystallography Open Database"}, "ground_state": {"method": "r²SCAN", "program": "dft", "energy_above_hull_meV_per_atom": 2, "magnetic_order": "none"}, "notes_on_the_results": {"notes": ["Without the coupling, neither edge is a threefold level that lies clear of the other bands, so no split-off energy is given."]}, "run_times": {"this_property": ["r²SCAN+SOC single point with band energies (28 atoms, 32 k-points, with a search for the band edges over many further k-points): 18 s on 16 vCPUs (AMD EPYC)."]}}